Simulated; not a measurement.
{"formula": "IrAsTe4", "space_group": "P2/m", "property": "band gap", "method": {"name": "HSE06, without phonons or spin–orbit coupling, but for the values that name the coupling", "program": "dft", "known_error": "In our tests HSE06 closed several narrow gaps, of up to 0.3 eV, and an optical one of 0.75 eV. A zero can also be false where the real crystal has a lower symmetry."}, "notes": ["The calculation keeps the crystal's symmetry, so it could miss a gap that needs orbitals or charges to order, or atoms to pair."], "structure": {"cell": {"a": 5.519, "b": 3.996, "c": 7.005, "beta": 91.43}, "sites": [["Ir", "1a", 0, 0, 0], ["As", "1f", 0, 0.5, 0.5], ["Te", "2m", 0.2743, 0, 0.315], ["Te", "2n", 0.2613, 0.5, 0.8556]], "relaxed_in": "r²SCAN+rVV10", "starting_structure": "a calculated one from the Open Quantum Materials Database"}, "values": {"band_gap_eV": 0.0, "band_gap_with_spin_orbit_eV": 0.0}, "ground_state": {"method": "r²SCAN+rVV10", "program": "dft", "energy_above_hull_meV_per_atom": 99, "band_gap_eV": 0.0, "band_gap_with_spin_orbit_eV": 0.0, "magnetic_order": "none"}, "notes_on_the_results": {"notes": ["When HSE06 is made self-consistent with spin–orbit coupling, there is still no gap."]}, "run_times": {"this_property": ["HSE06 single point with band energies (6 atoms, 96 k-points, bands at 6 k-points): 19 s on 16 vCPUs (AMD EPYC).", "HSE06 single point (6 atoms, 96 k-points): 13 s on 16 vCPUs (AMD EPYC).", "r²SCAN+SOC single point with band energies (6 atoms, 168 k-points, with a search for the band edges over many further k-points): 9 s on 16 vCPUs (AMD EPYC).", "HSE06+SOC single point with band energies (6 atoms, 96 k-points, bands at 2 k-points): 1.9 min on 16 vCPUs (AMD EPYC).", "r²SCAN single point, 2 runs (6 atoms): 9 s (60 k-points) and 26 s (576 k-points) on 4 vCPUs (Intel Xeon).", "r²SCAN single point with band energies (6 atoms, 280 k-points, bands at 395 k-points): 7 s on 16 vCPUs (AMD EPYC).", "Together these used 45 vCPU-minutes."]}}